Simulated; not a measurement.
{"formula": "YMgZn", "space_group": "P6_3/mmc", "property": "relaxed structure and formation energy", "method": {"name": "r²SCAN", "program": "dft", "known_error": "On alloys and other crystals with few anions or none in our tests, it missed measured formation enthalpies by 0.05 eV per atom and volumes by 1.5% on average. Its competing phases and elements may have used any of our builds. Put on one zero, their energies agreed within 0.13 meV per atom in nine of ten, but about one magnetic run in fifty ended in another state."}, "notes": ["A learned potential took the relaxation's first steps, and DFT finished it. No distortion of lower symmetry was looked for, except any that an order of spins or orbitals brings, so the crystal may be unstable against one.", "The hull is built from a list of measured and predicted phases of these elements, in the same method. Most of those were relaxed by a learned potential and then loosely by DFT, which in a few left the potential's cell as it was.", "In our tests the cohesive energies of 22 transition metals missed by 0.4 eV per atom on average, and a compound carries its elements' errors in proportion.", "The states at the Fermi level are averaged over about 0.1 eV.", "The formation energy is relative to hcp Y (ferromagnetic in r²SCAN, unlike the real metal; the moments lower that metal by about 40 meV per Y atom), hcp Mg and hcp Zn."], "structure": {"cell": {"a": 5.021, "c": 6.117}, "sites": [["Y", "2c", "1/3", "2/3", 0.25], ["Mg", "2a", 0, 0, 0], ["Zn", "2d", "1/3", "2/3", 0.75]], "relaxed_in": "r²SCAN", "before_relaxation": {"source": "a calculated one from the Open Quantum Materials Database", "space_group": "P6_3/mmc", "cell": {"a": 5.021, "c": 6.128}, "sites": [["Y", "2c", "1/3", "2/3", 0.25], ["Mg", "2a", 0, 0, 0], ["Zn", "2d", "1/3", "2/3", 0.75]]}}, "values": {"formation_energy_eV_per_atom": -0.296, "energy_above_hull_meV_per_atom": 21, "cohesive_energy_eV_per_atom": 2.73, "band_gap_eV": 0.0, "states_at_fermi_level_per_eV_per_atom": 0.58, "unenhanced_sommerfeld_coefficient_mJ_per_K2_per_mol_of_atoms": 1.37, "density_g_per_cm3": 4.44, "volume_Å3_per_atom": 22.26, "magnetic_order": "none", "dimensions_of_bonding": 3, "is_polar": false, "nearest_neighbours_Å": {"Y–Zn": 2.9, "Mg–Mg": 3.06}, "neighbours": {"Y": "5 Zn (3 at 2.90 and 2 at 3.06 Å) and 6 Mg at 3.28 Å", "Mg": "2 Mg at 3.06 Å, 6 Y at 3.28 Å and 6 Zn at 3.28 Å", "Zn": "5 Y (3 at 2.90 and 2 at 3.06 Å) and 6 Mg at 3.28 Å"}, "lowest_mixture_of_other_formulas": [{"formula": "Y5Mg8Zn5", "space_group": "Pmma", "share_of_atoms": 0.545, "formation_energy_eV_per_atom": -0.266, "structure_is_by_analogy": true}, {"formula": "Y2MgZn2", "space_group": "P4/mbm", "share_of_atoms": 0.455, "formation_energy_eV_per_atom": -0.339, "structure_is_from": "Alexandria"}], "energy_above_that_mixture_meV_per_atom": 4}, "notes_on_the_results": {"notes": ["The crystal lies 21 meV per atom above another structure of this formula, one from the Materials Project in space group P-62m. That structure has a formation energy of −0.317 eV per atom and 22.6 Å³ per atom, and is listed with 9 atoms in its primitive cell. On its own mesh of k-points, that structure's gap is zero in r²SCAN. The Materials Project or the COD lists a sample in that space group.", "No lower state came from starting with parallel or opposed spins."]}, "run_times": {"relaxation_and_ground_state": ["The learned potential PET-MAD, first guess at the structure, which DFT may not use (6 atoms): 10 s on 4 vCPUs (AMD EPYC).", "r²SCAN single point, 11 runs: from 3 s (6 atoms, 294 k-points, light settings) to 28 s (12 atoms, 144 k-points, spin-polarised, light settings) on 4 vCPUs, summing to 2.0 min.", "r²SCAN single point (12 atoms, 144 k-points, spin-polarised, light settings): 9 s on 16 vCPUs (Intel Xeon).", "r²SCAN relaxation (6 atoms, 384 k-points, 4 steps): 16 s on 4 vCPUs (Intel Xeon).", "r²SCAN single point with band energies (6 atoms, 448 k-points, bands at 150 k-points): 11 s on 4 vCPUs (Intel Xeon).", "Together these used 13 vCPU-minutes."]}}